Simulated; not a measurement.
{"formula": "KBS2O8", "space_group": "P4/ncc", "property": "large polarons", "method": {"name": "r²SCAN, by Fröhlich's model and Feynman's solution of it, from the band masses, the Born charges and the vibrations at Γ", "program": "dft", "known_error": "In our tests on six simple semiconductors and halides, the electrons' coupling lay within 20% of the value that follows from measurements in five (listed by Devreese, arXiv:cond-mat/0004497) and was half of it in CuCl (whose measured phonon we took from memory), and holes, edges of d or f bands and compounds of Pb, Bi or Po weren't tested."}, "notes": ["Masses are in electron masses, at the polar phonons' energy from each band edge, and α is the Fröhlich coupling. The model leaves out short-range forces, which can trap a carrier whatever its α.", "The remaining notes are on the crystal's structure and ground state.", "The gap in r²SCAN is typically 20 to 30% too narrow, by our tests."], "caution": "Some of these results are doubtful; see the notes after them.", "values": {"electron_frohlich_coupling": 2.98, "electron_polaron_binding_meV": 180, "electron_polaron_mass_m_e": 1.1, "hole_frohlich_coupling": 9.38, "hole_polaron_binding_meV": null, "hole_polaron_mass_m_e": null, "mean_longitudinal_polar_phonon_meV": 58}, "structure": {"origin_choice": 2, "cell": {"a": 9.002, "c": 7.438}, "sites": [["K", "4c", 0.25, 0.25, 0.0654], ["B", "4b", 0.75, 0.25, 0], ["S", "8f", 0.0944, 0.9056, 0.25], ["O", "16g", 0.049, 0.1217, 0.8257], ["O", "16g", 0.118, 0.7188, 0.8905]], "relaxed_in": "r²SCAN", "starting_structure": "a calculated one from the Materials Project"}, "ground_state": {"method": "r²SCAN", "program": "dft", "energy_above_hull_meV_per_atom": 0, "magnetic_order": "none"}, "notes_on_the_results": {"notes": ["ε∞ is 2.37 and ε₀ is 5.08, and 1/ε∞ − 1/ε₀, as a mean over directions, is 0.225. The longitudinal polar modes that screen most lie between 15 and 152 meV. One mean stands for them only roughly.", "Electrons, at Γ: the conductivity mass is 0.59, and α uses ⟨√m⟩² = 0.59. Summed over the polar modes, α is 2.98, and with a mean phonon of 58 meV the length √(ħ/2mω) is 10.5 Å. The polaron is bound by 180 meV, and its mass is 1.1.", "Holes, at Γ: the conductivity mass is 5.5, and α uses ⟨√m⟩² = 6.1. Summed over the polar modes, α is 9.38, and with a mean phonon of 60 meV the length √(ħ/2mω) is 3.2 Å. The polaron is bound by 729 meV, and its mass is 850. With the band's anisotropy, the coupling is taken to add to the polaron's mass as α = 10.62 would in a round band. By direction and band, the masses run from about 3.9 to 14 or more, so one mass stands for them only roughly. The polaron's binding and mass count as no value, since so strongly coupled a carrier may well trap itself and hop, which a large polaron's model doesn't describe."]}, "run_times": {"this_property": ["r²SCAN DFPT Γ-point phonons, permittivity and Born charges with their ground state (48 atoms, 3×3×3 k-mesh, further k-points of its own for the field's response): 2.8 min on 16 vCPUs (Intel Xeon).", "r²SCAN single point with band energies (48 atoms, 3×3×3 k-mesh, bands at 49 k-points): 16 s on 16 vCPUs (AMD EPYC).", "Together these used 49 vCPU-minutes."]}}